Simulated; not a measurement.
{"formula": "Pb3BiV3O12", "space_group": "Cc", "property": "an insulator's quasiparticle gap, as photoemission measures it", "method": {"name": "G₀W₀, starting from the crystal as relaxed in r²SCAN", "program": "dft", "settings": {"start": "r²SCAN"}, "as_run": ["G₀W₀ from r²SCAN, by the DFT code, on the structure that r²SCAN relaxed in the DFT code, with the screening's full dependence on frequency and without spin–orbit coupling or phonons."], "by_quantity": ["band gap, least direct gap: G₀W₀ from r²SCAN"], "in_general": "One step of many-body perturbation theory corrects a starting functional's band edges for screened exchange and correlation. Excitons, phonons and spin–orbit coupling, which usually lower absorption edges, are left out. Started from r²SCAN it averaged 0.1 eV above 24 simple solids' measured gaps, and started from HSE06 0.3, scattering by 0.2. Those tests extrapolated the basis, where this calculation takes the DFT code's correction for it, and their errors needn't hold where compact d or f levels form a band edge. The DFT code calculates the quasiparticle levels. Our own scripts extrapolate them in k-points, apply the DFT code's correction for the incomplete basis, interpolate the corrections onto the crystal's denser bands, and for heavy atoms may estimate spin–orbit coupling from its effect in r²SCAN.", "caveats": ["The real crystal is cubic, with Pb and Bi mixed on one site. This is an ordered model of it."]}, "notes": ["G₀W₀ from r²SCAN, by the DFT code, on the structure that r²SCAN relaxed in the DFT code, with the screening's full dependence on frequency and without spin–orbit coupling or phonons."], "caution": "Some of these results are doubtful; see the notes after them.", "structure": {"cell": {"a": 10.793, "b": 15.259, "c": 9.339, "beta": 125.29}, "sites": [["Pb", "4a", 0, -0.0011, 0], ["Pb", "4a", 0.0828, 0.4217, 0.3463], ["Pb", "4a", 0.0958, 0.2506, 0.6848], ["Bi", "4a", 0.3375, 0.1646, 0.3456], ["V", "4a", 0.2526, 0.3719, 0.0987], ["V", "4a", 0.3135, 0.0628, 0.9693], ["V", "4a", 0.4429, 0.3104, 0.7148], ["O", "4a", 0.0514, 0.1165, 0.1912], ["O", "4a", 0.068, 0.3469, 0.9228], ["O", "4a", 0.1491, 0.0799, 0.7709], ["O", "4a", 0.2529, 0.3288, 0.5703], ["O", "4a", 0.2594, 0.4041, 0.2769], ["O", "4a", 0.2826, 0.0776, 0.1304], ["O", "4a", 0.3141, 0.4564, 0.037], ["O", "4a", 0.3626, 0.2798, 0.1536], ["O", "4a", 0.3806, 0.0427, 0.4876], ["O", "4a", 0.4449, 0.1335, 0.9941], ["O", "4a", 0.4794, 0.2067, 0.6742], ["O", "4a", 0.4879, 0.3211, 0.9214]], "relaxed_in": "r²SCAN", "starting_structure": "a calculated one from the Materials Project"}, "values": {"band_gap_by_G₀W₀_from_r²SCAN_in_eV": 4.15, "least_direct_gap_by_G₀W₀_from_r²SCAN_in_eV": 4.26, "excess_of_the_least_direct_gap_over_the_band_gap_by_G₀W₀_from_r²SCAN_in_eV": 0.11}, "notes_on_the_results": {"notes": ["Band gap by G₀W₀: 4.15 eV, indirect, from the zone-boundary point k = (1, 0, −0.5) to the zone-boundary point k = (0, 0, 0.5). The least direct gap is 4.26 eV, at a point near k = (0.03, 1, −0.43). In r²SCAN the conduction-band bottom is at a point near k = (0, 0.5, 0), where G₀W₀'s band is too near its own bottom to tell which is lower. Here k is in the reciprocal axes of the conventional cell.", "In r²SCAN, G₀W₀'s two edge states lie 2.88 eV apart. With bare exact exchange in place of r²SCAN's exchange and correlation they would lie 12.9 eV apart, so screening takes back 8.8 eV. The quasiparticles' weights Z are 0.77 at the top and 0.73 at the bottom.", "Convergence: 8 k-points, with the screening and the empty bands cut off at 100 eV, give an unconverged 4.45 eV between the final edge states. Extrapolating the mesh, from 4 and 8 points, changes that by −0.02 eV. The DFT code's own correction for the incomplete basis, taken from two further runs on that finer mesh, one without it and one with it and with the program's own choice of bands and screening cutoff, changes those states' separation by −0.28 eV. The numerical error is about ±0.25 eV, mostly from the basis. That error's share from the basis isn't measured for this crystal, but is taken as 40% of the correction, and at least 0.25 eV.", "The compact d levels of V converge very slowly with the basis in GW, so where they form a band edge, the gap rests on the DFT code's correction for that basis, and may be off by a few tenths of an eV. But its accuracy isn't established for V, where the error may be larger. Spin–orbit coupling narrows r²SCAN's gap by 0.24 eV, and with its effect on each edge G₀W₀ would give about 3.91 eV."], "on_the_method": {"caveats": ["The compact d levels of V converge very slowly with the basis in GW, so where they form a band edge, the gap rests on the DFT code's correction for that basis, and may be off by a few tenths of an eV. But its accuracy isn't established for V, where the error may be larger.", "The numerical error is about ±0.25 eV, mostly from the basis. That error's share from the basis isn't measured for this crystal, but is taken as 40% of the correction, and at least 0.25 eV."], "uncertainty_of_the_calculation": {"band gap": "0.25 eV"}}}, "run_times": {"this_calculation": ["G₀W₀@r²SCAN quasiparticle energies with their ground state (38 atoms, 4 k-points, 1,593 bands, 100 eV screening cutoff): 60 s on 16 vCPUs (AMD EPYC).", "G₀W₀@r²SCAN quasiparticle energies with their ground state (38 atoms, 2×2×2 k-mesh, 1,593 bands, 100 eV screening cutoff): 44 s on 60 vCPUs (AMD EPYC).", "G₀W₀@r²SCAN quasiparticle energies without the basis correction, with their ground state (38 atoms, 2×2×2 k-mesh, 1,593 bands, 100 eV screening cutoff): 2.3 min on 16 vCPUs (Intel Xeon).", "G₀W₀@r²SCAN quasiparticle energies with the basis correction, with their ground state (38 atoms, 2×2×2 k-mesh, 1,007 bands, 101 eV screening cutoff): 2.3 min on 16 vCPUs (Intel Xeon).", "r²SCAN single point with band energies, 2 runs (38 atoms, 3×3×3 k-mesh): 19 s (bands at 1 k-point) and 19 s (bands at 2 k-points) on 16 vCPUs (AMD EPYC).", "r²SCAN+SOC single point with band energies (38 atoms, 3×3×3 k-mesh, with a search for the band edges over many further k-points): 91 s on 16 vCPUs (AMD EPYC).", "Together these used 2.8 vCPU-hours."]}}